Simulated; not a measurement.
{"fragment": "(CH3)2NNH2", "formula": "C2H8N2", "covered_by": "CH3*, 6 in the cell, or 5.9 a nm²", "face": "Ru(0001)", "about": "Part of a network of reactions for the thermal atomic layer deposition of Ru on itself. The slab was cut from the crystal at rev-vdW-DF2's lattice (a = 2.711, c = 4.276 Å), and is 6.4 Å thick, with its lowest 50% of atoms held. In rev-vdW-DF2's tests of this slab with Cl, CO and an adatom, a finer k-mesh than the energies' moved an energy of adsorption by up to 0.01 eV (0.5%), a wider cell (where the site was the same) by 0.01 eV (0.6%), and more held layers by 0.07 eV (3.3%), where the percentages are of those energies' mean size.", "method": "Plane-wave PAW DFT in our DFT code. rev-vdW-DF2 made the structures and vibrations, from starts that learned potentials proposed, and r²SCAN+rVV10, optB88-vdW and RPBE are single points on those structures. optB88-vdW is close kin to rev-vdW-DF2, so their agreement shows little. RPBE has no dispersion, so it binds large fragments too weakly, to the slab and to each other. A star marks what is adsorbed. Energies are electronic, with no zero-point energy unless they say so. PET-MAD ran with D3 dispersion. The slab is Ru64, with its lowest 32 atoms held, in a cell of 1.02 nm² by 25 Å, with a dipole correction. Its k-mesh is 2×2 shifted for structures and 3×3 shifted for energies, which are extrapolated from a Gaussian smearing of 0.2 eV. Each energy had a search for lower electronic states. rev-vdW-DF2's also tested for a magnet, and the other methods have spin only where it found one. In a bond or a structure the slab's atoms are marked (s) and the layer's (l), and z is from the slab's highest atom under the layer alone. Atoms count as bonded within 1.22 times the sum of their covalent radii plus 0.1 Å, and hollows of different stacking aren't told apart. Wavenumbers are with the slab held still, so by the reduced mass the stretch of a bond to one of its atoms is too low, by up to about half where that atom is much the lighter. The layer is held still too, so the stretch of a heavy atom's bond to one of its light atoms can be several times too low. The layer's copies are spectators, and whatever the equation names is added to them. Every structure has that same count, which stay whole on the slab but are arranged anew, and its energy is taken against the layer alone, as its own search arranged it, which needn't be the lowest way. What is added can squeeze the spectators into the rest of a small cell, which can cost more than on a wide face at this coverage. Only a metal atom that is added, bare or in a complex, may bond to spectators, and not if one of its ligands is their like. Any other bond to one counts as another species, and so as another step. Whether such a layer would form, or last at a process's temperature, isn't tested here.", "the_layer_alone_in_rev-vdW-DF2": {"copies_by_their_bonds": {"C to 3 Ru": 4, "C to 2 Ru": 2}}, "known_errors": ["Against 9 binding energies of H, O and small molecules on Ru, Rh and Ir, derived from measurements, the mean absolute error was 0.33 eV (29% of the mean size) in rev-vdW-DF2, 0.49 (43%) in r²SCAN+rVV10, 0.33 (29%) in optB88-vdW and 0.29 (25%) in RPBE. In rev-vdW-DF2, all of them were too strong. RPBE's error is mostly that of NH₃ and two alkanes, which it binds too weakly or not at all. In rev-vdW-DF2, 7 differences between them of over 0.2 eV (0.61 on average) were 25% off, and 100% had the right sign. So rev-vdW-DF2 missed our pass mark (0.2 eV and 25%, with differences under 50% off and 85% right in sign). Trends between faces are barely tested. No measured case had a halogen, a precursor or a large ligand, or was on Mo or a compound.", "That check is of clean faces. Among spectators only two values were checked, water's binding among O on Ru and CO's barrier to burning among O on Rh (with 0.44 of a layer, against the measured 0.5), and the mean absolute error was 0.18 eV (20% of the mean size) in rev-vdW-DF2, 0.33 (37%) in r²SCAN+rVV10, 0.18 (21%) in optB88-vdW and 0.27 (30%) in RPBE. These are too few for a pass.", "A lower arrangement may exist. A fragment that is no step's reactant has seldom had such a start.", "Of 161 random states and tops on covered faces, a search twice as long from another seed found one lower by over 0.1 eV for 29 (18%), by 1.12 eV at most, and only a higher one for 25. It found one for 1 of the 2 that had none.", "In 14 random cases with no spin in the narrower cells, VASP's r²SCAN+rVV10 gave the saddles' heights over their two ends within 0.008 eV of this program's on average (1.0% of their mean size), and 0.04 eV at worst."], "search": "The learned potential PET-MAD relaxed 72 starts, and then 32 changes to the lowest. Another learned potential relaxed the lowest again. DFT relaxed 5 of the proposed structures.", "reaction": "(CH3)2NNH2(g) → (CH3)2NNH2*", "its_energy_eV": {"covered": {"rev-vdW-DF2": -0.92, "r²SCAN+rVV10": -1.03, "optB88-vdW": -1.14, "RPBE": 0.14, "range": "1.28 eV, 159% of their mean size (0.22 eV without RPBE)", "signs": "differ, but only by RPBE's"}, "clean": {"rev-vdW-DF2": -1.81, "r²SCAN+rVV10": -2.06, "optB88-vdW": -1.81, "RPBE": -0.49}}, "rise_from_the_clean_face_eV": {"rev-vdW-DF2": 0.88, "r²SCAN+rVV10": 1.03, "optB88-vdW": 0.67, "RPBE": 0.63, "range": "0.40 eV, 50% of their mean size (0.36 eV without RPBE)", "signs": "agree"}, "in_rev-vdW-DF2": {"bonded": "N to 1 Ru", "bonded_on_the_clean_face": "N to 1 Ru (×2)", "bonds_to_the_slab_Å": {"N10–Ru(s)": [2.25]}, "own_bonds_Å": {"C1–N5": 1.45, "N5–C6": 1.46, "N5–N10": 1.45}, "bader_charge_e": 0.08, "bader_charges_e": {"C1": 0.32, "N5": -0.65, "C6": 0.32, "N10": -0.68}, "work_function_eV": {"the_layer_alone": 3.84, "with_it": 3.36}, "wavenumbers_cm-1": "63 79 117 142 162 214 283 306 381 426 510 568 795 951 1010 1068 1078 1117 1180 1220 1291 1373 1397 1408 1426 1435 1443 1545 2820 2836 2885 2970 3021 3026 3164 3311", "to_the_nearest_spectators_Å": ["H12–H(l) 2.05", "H11–H(l) 2.10", "H3–H(l) 2.20"], "structure_Å": "C1 0.00 0.00 3.35; H2 0.31 -0.97 3.81; H3 -0.46 -0.21 2.37; H4 -0.75 0.47 4.00; N5 1.12 0.91 3.16; C6 1.78 1.22 4.42; H7 2.19 0.31 4.92; H8 2.61 1.92 4.24; H9 1.06 1.70 5.09; N10 2.06 0.29 2.25; H11 2.89 0.90 2.22; H12 2.37 -0.62 2.63; Ru(s) 1.81 0.16 0.02; H(l) 2.75 -2.57 2.13; H(l) 3.60 2.87 2.13; H(l) -2.33 -1.36 2.60"}, "run_times": ["a search for a fragment's layers with the learned potential PET-MAD (120 atoms): 2,572 s on 16 vCPUs (AMD EPYC).", "anneals by molecular dynamics, and relaxations with a learned potential, and not DFT (88 atoms): 100 s on one shared H100.", "relaxations with a learned potential, and not DFT, 2 runs (88 to 100 atoms): 2 s each on one shared H100.", "rev-vdW-DF2 relaxation of a slab in our DFT code, 9 runs (88 to 100 atoms): 51 to 261 s each on 16 vCPUs (AMD EPYC, Intel Xeon).", "rev-vdW-DF2 single point on a slab in our DFT code, with a search for lower electronic states, 4 runs (88 to 100 atoms): 25 to 416 s each on 16 vCPUs (AMD EPYC).", "a search for a fragment's poses with the learned potential PET-MAD (76 atoms): 376 s on 16 vCPUs (AMD EPYC).", "a search for a fragment's poses among spectators with the learned potential PET-MAD (100 atoms): 587 s on 16 vCPUs (Intel Xeon).", "r²SCAN+rVV10 single point on a slab in our DFT code, with a search for lower electronic states, 2 runs (88 to 100 atoms): 154 to 177 s each on 16 vCPUs (AMD EPYC).", "optB88-vdW single point on a slab in our DFT code, with a search for lower electronic states, 2 runs (88 to 100 atoms): 62 to 70 s each on 16 vCPUs (AMD EPYC, Intel Xeon).", "RPBE single point on a slab in our DFT code, with a search for lower electronic states, 2 runs (88 to 100 atoms): 59 to 149 s each on 16 vCPUs (AMD EPYC, Intel Xeon).", "rev-vdW-DF2 force constants of an adsorbate by finite differences in our DFT code, 2 runs (100 atoms): 611 to 626 s each on 16 vCPUs (AMD EPYC)."]}